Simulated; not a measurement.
{"formula": "SrTaSbO6", "space_group": "P-31c", "property": "Seebeck coefficient against doping and temperature", "of": {"carriers": "holes"}, "method": {"name": "Boltzmann equation at a constant relaxation time, on r²SCAN's bands with spin–orbit coupling", "program": "The DFT code and BoltzTraP2 26.3.1", "known_error": "In our only tests with gaps over 1 eV in r²SCAN, on three oxides and TiCoSb, whose gaps reach 2.2 eV, it fell short of all 14 measured coefficients, typically by a third. Our checks add no k-points between the lines that a note describes, so a value can occasionally be off by several times what they show, above all where many bands cross near an edge, as in a supercell."}, "notes": ["Each mass is that of one parabolic band with as many holes and the same conductivity or Seebeck coefficient.", "The values without an axis are for grains of all orientations side by side.", "While one sign of carrier conducts, the coefficient depends on how the relaxation time changes with energy, and not on its length. The second set of values has scattering in proportion to the density of states, which in doped crystals missed measurements by more, nearly always falling short, and sometimes had the wrong sign.", "Doping only moves the Fermi level in the static crystal's bands, which is crude at 10²¹ per cm³. Phonon drag and polarons are left out, and whether the crystal can be so doped or so heated isn't calculated.", "The remaining notes are on the crystal's structure and ground state.", "In a wide-gap oxide of Ti, V, Nb, Ta, Mo or W, the gap in r²SCAN is typically 0 to 15% below the measured edge of absorption, by our tests."], "caution": "Some of these results are doubtful; see the notes after them.", "structure": {"cell": {"a": 5.327, "c": 10.643}, "sites": [["Sr", "2b", 0, 0, 0], ["Ta", "2c", "1/3", "2/3", 0.25], ["Sb", "2d", "2/3", "1/3", 0.25], ["O", "12i", -0.0009, 0.3812, 0.1468]], "relaxed_in": "r²SCAN", "starting_structure": "a calculated one from the Alexandria database"}, "values": {"net_doping_per_cm3": [1e+18, 1e+19, 1e+20, 1e+21], "seebeck_coefficient_microvolt_per_K": {"300 K": [776, 577, 380, 190], "600 K": [848, 649, 451, 254], "900 K": [883, 685, 486, 288]}, "seebeck_coefficient_with_scattering_by_density_of_states_microvolt_per_K": {"300 K": [725, 527, 330, 144], "600 K": [817, 619, 421, 227], "900 K": [862, 664, 466, 269]}, "seebeck_coefficient_by_axis_microvolt_per_K": {"a": {"300 K": [774, 575, 377, 184], "600 K": [844, 645, 447, 250], "900 K": [885, 687, 488, 291]}, "c": {"300 K": [null, null, null, null], "600 K": [null, null, null, null], "900 K": [null, null, null, null]}}, "conductivity_over_relaxation_time_1e18_per_ohm_m_s": {"300 K": [0.0037, 0.037, 0.37, 3.3], "600 K": [0.0024, 0.024, 0.24, 2.3], "900 K": [0.0019, 0.019, 0.19, 1.8]}, "conductivity_over_relaxation_time_by_axis_1e18_per_ohm_m_s": {"a": {"300 K": [0.0036, 0.036, 0.36, 3.2], "600 K": [0.0023, 0.023, 0.23, 2.1], "900 K": [0.0018, 0.018, 0.17, 1.7]}, "c": {"300 K": [null, null, null, null], "600 K": [null, null, null, null], "900 K": [null, null, null, null]}}, "fermi_level_below_the_valence_band_top_eV": {"300 K": [-0.18, -0.12, -0.06, 0.01], "600 K": [-0.41, -0.29, -0.18, -0.05], "900 K": [-0.66, -0.49, -0.31, -0.12]}, "conductivity_mass_in_electron_masses": {"300 K": [7.6, 7.6, 7.7, 8.7], "600 K": [12, 12, 12, 12], "900 K": [15, 15, 15, 16]}, "seebeck_mass_in_electron_masses": {"300 K": [8.9, 8.9, 8.9, 8.8], "600 K": [7.8, 7.8, 7.7, 7.6], "900 K": [6.8, 6.8, 6.8, 6.7]}, "highest_power_factor_over_relaxation_time_1e10_W_per_m_K2_s": {"300 K": 12, "600 K": 15, "900 K": 15}, "doping_at_that_power_factor_per_cm3": {"300 K": 1e+21, "600 K": 1e+21, "900 K": 1e+21}, "seebeck_coefficient_at_that_power_factor_microvolt_per_K": {"300 K": 190, "600 K": 254, "900 K": 288}, "gap_of_these_bands_eV": 3.77}, "ground_state": {"method": "r²SCAN", "program": "dft", "energy_above_hull_meV_per_atom": 54, "magnetic_order": "none"}, "notes_on_the_results": {"notes": ["The holes are so heavy that they may hop rather than move in bands, which the calculation assumes.", "The bands have a gap of 3.77 eV, against a gap of 3.77 eV without spin–orbit coupling.", "Within 0.3 eV of their top, the valence bands have maxima at M (3 valleys), at L (one valley, 0.07 eV lower), at Γ (one valley, shared by 2 bands, 0.08 eV lower), at a point near k = (0.67, −0.33, 0.33) (2 valleys, 0.14 eV lower) and further off at other points. Here k is in the reciprocal axes of the conventional cell. Valleys with a barrier of under 15 meV between them count as one. Where two bands cross, the interpolation can make the crossing look like a valley.", "The sums count the calculated bands' states within 1.2 eV of the band edges, with BoltzTraP2's limit on the Fermi function's argument (fd._FD_XMAX) set to 60. For the second set, our script finds the mean squared velocity at each energy in bins of 0.005 meV, on up to eight randomly shifted k-meshes.", "BoltzTraP2 interpolated the bands from 109 k-points that symmetry leaves distinct, and misses further points near the edges by about 4 meV. The crystal's lattice planes lie up to 10.6 Å apart, so each k-point near a band edge was put on a line of 16 across the zone, at right angles to those planes. As a check, the sums were repeated with lines of half as many, and with a Fourier series that is smoother from one line to the next, each time with other random shifts. That changes the given tables of Seebeck coefficients and conductivities by 5% or less, with a coefficient's size taken as at least 86 μV/K and at most 500. Any that it changes by over 5%, or doesn't give, is null, as is an axis's coefficient wherever its conductivity is. So is any mass or power factor that rests on one, or itself changes by over 10%, or whose best doping isn't settled.", "The highest power factor is sought among the dopings of 10¹⁷ to 10²¹ per cm³ that give the coefficient the carriers' own sign, and leave the Fermi level within 0.5 eV of the gap. At 300, 600 and 900 K it is still rising at one of those limits."]}, "run_times": {"this_property": ["r²SCAN+SOC single point with band energies, 2 runs (18 atoms, 48 k-points): 14 s (bands at 28 k-points) and 29 s (bands at 47 k-points) on 16 vCPUs.", "r²SCAN+SOC single point with band energies (18 atoms, 48 k-points, bands at 80 k-points): 28 s on 16 vCPUs (Intel Xeon).", "BoltzTraP2, band interpolation and Boltzmann transport, 3 runs (18 atoms, 18 bands): from 15 s (57 irreducible k-points) to 18 s (109 irreducible k-points) on 4 vCPUs (AMD EPYC), summing to 48 s.", "BoltzTraP2, band interpolation and search for valleys (18 atoms, 18 bands, 35 irreducible k-points): 2 s on 4 vCPUs (AMD EPYC).", "Together these used 22 vCPU-minutes."]}}